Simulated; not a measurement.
{"formula": "Zr2Ta3Fe", "space_group": "R-3m", "property": "magnetic ordering temperature, exchange couplings and magnons", "method": {"name": "r²SCAN linear response, with a classical Monte Carlo", "program": "The DFT code and UppASD 6.0.2"}, "notes": ["The spins are turned slightly, with all the electrons free to relax, and the energy is mapped on E = −Σ J e·e over pairs of unit vectors, so a positive J favours parallel spins.", "The Curie–Weiss temperature is much rougher than an ordering temperature, and can have the wrong sign where couplings compete.", "A coupling's neighbours are the number of such pairs that an atom of its first site has, on average.", "The values leave out spin–orbit coupling.", "The remaining notes are on the crystal's structure and ground state.", "r²SCAN puts the magnetic metals Cr, Fe and Co too low in energy beside many of their compounds, so one that has been made can seem unstable, most of all where that element is among its competing phases.", "r²SCAN can give a metal moments that are too large, or that the real one lacks, and can choose the wrong order."], "caution": "Some of these results are doubtful; see the notes after them.", "values": {"neel_temperature_K": 316, "mean_field_temperature_K": 406, "curie_weiss_temperature_K": -136, "model_keeps_the_order": true, "magnon_bandwidth_meV": 167, "fastest_magnon_speed_km_per_s": 72, "slowest_magnon_speed_km_per_s": 45, "mean_spins_by_hirshfeld_partitioning_μB": {"Fe": 1.52}, "chief_couplings": [{"pair": "Fe–Fe", "distance_Å": 5.26, "neighbours": 6, "spins": "opposed", "J_meV": -12.5}, {"pair": "Fe–Fe", "distance_Å": 5.59, "neighbours": 6, "spins": "parallel", "J_meV": 5.3}, {"pair": "Fe–Fe", "distance_Å": 7.68, "neighbours": 6, "spins": "opposed", "J_meV": 1.2}, {"pair": "Fe–Fe", "distance_Å": 8.91, "neighbours": 6, "spins": "parallel", "J_meV": 0.7}, {"pair": "Fe–Fe", "distance_Å": 9.69, "neighbours": 6, "spins": "parallel", "J_meV": -0.8}, {"pair": "Fe–Fe", "distance_Å": 10.52, "neighbours": 6, "spins": "parallel", "J_meV": 0.6}]}, "structure": {"cell": {"a": 5.593, "c": 12.45}, "sites": [["Zr", "6c", 0, 0, 0.3754], ["Ta", "9d", 0.5, 0, 0.5], ["Fe", "3a", 0, 0, 0]], "relaxed_in": "r²SCAN", "starting_structure": "a guess, made by putting other elements into another crystal's structure, and relaxing or resizing it with learned potentials"}, "ground_state": {"method": "r²SCAN", "program": "dft", "energy_above_hull_meV_per_atom": 18, "magnetic_order": "antiferromagnetic"}, "notes_on_the_results": {"notes": ["In this calculation it is a metal. The moment on Zr (0.19 μB) counts as induced, and not as a spin. Induced moments are by Hirshfeld's partitioning. The spins of Fe are given the atoms' own moments, by Hirshfeld's partitioning, since the DFT code's figure for the moment that turns with each is much smaller, or of the other sign. The magnons depend on that choice, and are rough.", "All of one atom's couplings add up to: Fe +105 meV. In such a sum each counts as positive where it favours this order. The model fades them out between 12 and 24 Å, and each sum is of the faded ones, though the chief couplings are given whole. In the model, parallel spins lie 70 meV per spin above this order, with the structure held.", "In the model this order is stable against every small turn, so no spiral, canting or other order lies lower.", "The magnons are from linear spin-wave theory without anisotropy. The higher magnons would be broadened by the electrons' spin flips.", "The response is on a k-mesh of 392 points, with a smearing of 0.1 eV.", "A metal's distant couplings converge slowly. In our test on 142 metals of up to 16 atoms, by the force theorem, a k-mesh 1.5 times as fine, with the couplings faded out by 36 Å, changed the mean-field temperature by a median 1%. It changed those stiffnesses and magnon speeds that we would give as values by a median 3%, and one in ten by over 14%, and it reversed the order's stability against small turns in 9 of the metals."]}, "run_times": {"this_property": ["r²SCAN single point (12 atoms, 108 k-points, spin-polarised, light settings): 32 s on 4 vCPUs (Intel Xeon).", "r²SCAN single point with exchange couplings (12 atoms, 392 k-points, spin-polarised): 17 min on 8 vCPUs (Intel Xeon).", "UppASD, classical Heisenberg Monte Carlo temperature scan with the model's ground state and spin waves (2 spins and 524 couplings per cell, supercells of some thousands of spins): 4.7 min on 2 vCPUs (AMD EPYC).", "Together these used 2.4 vCPU-hours."]}}